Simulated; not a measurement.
{"formula": "BaAgNiF6", "space_group": "C2", "property": "surface energy and band edges", "of": {"face": "(0 1 0)", "terminations": ["half a plane of BaF2, with Ag at 1.63 Å beneath it as cut", "half a plane of BaF2, with NiF2 at 1.58 Å beneath it as cut"]}, "method": {"name": "r²SCAN+U (U = 2.4 eV on Ni) on a slab, with HSE06 for the band edges that are marked so", "program": "dft", "known_error": "We haven't tested such a face's values against measurement."}, "notes": ["The slab was started in the crystal's magnetic order, and no other was tried at the face.", "The moments are sizes, for each element's outermost atoms, however deep those lie. Each is within a sphere whose radius is about 0.4 of its atom's shortest bond, so a change in that bond at the face changes the value by that alone.", "The cut leaves half of one plane on each side, and a face that ends in a whole plane can have very different values.", "The cut breaks 6.3 Ba–F (2.56 to 2.65 Å), 3.2 Ag–F (2.12 Å) and 3.2 Ni–F (2.04 Å) bonds per nm², for the two new faces together.", "The slab's two sides differ, so its energy and stress are their means, and any pair of numbers is in the order of the terminations.", "With a U, the d or f electrons at a face may have several states, and no other was sought.", "The slab is bare and stoichiometric. A learned potential (PET-OMat) chose its cut and starting positions, from which r²SCAN+U relaxed it, with its middle held. A reconstruction may have been missed.", "The remaining notes are on the crystal's structure and ground state.", "r²SCAN+U can choose the wrong magnetic order, or give one to a crystal that really has none."], "caution": "The crystal's structure or ground state is in some doubt; see the notes after the results.", "values": {"mean_surface_energy_J_per_m2": 0.46, "ionisation_energy_eV": null, "electron_affinity_eV": null, "mean_tensile_surface_stress_averaged_over_directions_N_per_m": 0.1, "outer_atoms_move_out_from_slab_middle_A": [{"F": -0.18, "Ba": -0.82}, {"F": -0.03, "Ba": -0.63}], "moment_within_spheres_of_topmost_atoms_μB": [{"Ag": 0.55, "Ni": 1.74}, {"Ag": 0.55, "Ni": 1.7}], "their_moment_within_spheres_in_the_crystal_μB": [{"Ag": 0.58, "Ni": 1.74}, {"Ag": 0.58, "Ni": 1.74}]}, "structure": {"cell": {"a": 5.734, "b": 9.434, "c": 5.534, "beta": 91.91}, "sites": [["Ag", "2a", 0, 0, 0], ["Ba", "2b", 0, 0.3292, 0.5], ["Ni", "2a", 0, 0.6629, 0], ["F", "4c", 0.1307, 0.8257, 0.2051], ["F", "4c", 0.1453, 0.5272, 0.2281], ["F", "4c", 0.1995, 0.1581, 0.1872]], "relaxed_in": "r²SCAN+U (U = 2.4 eV on Ni)", "starting_structure": "a calculated one from the Alexandria database", "slab": {"atoms": 108, "thickness_A": 28.3, "surface_cell": {"a": 5.73, "b": 11.07, "gamma": 88.1}}}, "ground_state": {"method": "r²SCAN+U", "program": "dft", "energy_above_hull_meV_per_atom": 63, "magnetic_order": "antiferromagnetic", "kind_of_order_is_decided_in_this_method": false}, "notes_on_the_results": {"notes": ["Once relaxed, the slab seems to have an electric field inside, which tilts its levels from one face to the other. So its levels are unreliable, and aren't given as values.", "Another cut of this face gives 0.58 J/m², as the mean of its two sides.", "The remaining notes are on the crystal's structure and ground state.", "The magnetic order is undecided, since the lowest states are too close to rank with confidence.", "The crystal has moments on Ag, which has no U, and in our tests on such compounds the gap in r²SCAN+U was typically a third of HSE06's."]}, "run_times": {"this_property": ["The learned potential PET-OMat, first guess at the structure, which DFT may not use (18 atoms): 15 s on 4 vCPUs (AMD EPYC).", "The learned potential PET-OMat, screening and relaxations of candidate slabs, 7 runs: from 72 s (at most 96 atoms, 1 face) to 4.8 min (at most 96 atoms, 13 faces) on 16 vCPUs, summing to 16 min.", "r²SCAN+U single point, 27 runs (spin-polarised): from 35 s (18 atoms, 120 k-points) to 24 min (90 atoms, 40 k-points, cell with vacuum) on 16 vCPUs (AMD EPYC), summing to 2.5 h.", "r²SCAN+U relaxation in a fixed cell, 7 runs (spin-polarised, cell with vacuum): from 2.1 min (36 atoms, 16 k-points, 6 steps) to 14 min (108 atoms, 28 k-points, 5 steps) on 16 vCPUs (AMD EPYC), summing to 39 min.", "r²SCAN+U single point with band energies, 3 runs (spin-polarised): from 26 s (18 atoms, 64 k-points, bands at 1 k-point) to 16 min (108 atoms, 50 k-points, bands at 22 k-points, cell with vacuum) on 16 vCPUs (AMD EPYC), summing to 25 min.", "r²SCAN+U single point with band energies (18 atoms, 24 k-points, bands at 1 k-point, spin-polarised): 33 s on 4 vCPUs (AMD EPYC).", "HSE06 single point with band energies (18 atoms, 24 k-points, bands at 2 k-points, spin-polarised): 64 s on 16 vCPUs (AMD EPYC).", "HSE06 single point, 2 runs (spin-polarised, cell with vacuum): 5.1 min (36 atoms, 16 k-points) and 25 min (72 atoms, 8 k-points) on 16 vCPUs (AMD EPYC).", "Together these used 69 vCPU-hours.", "These runs were for 8 cuts of its faces together."]}}